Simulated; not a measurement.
{"formula": "RhBi4", "space_group": "P4/nbm", "property": "relaxed structure and formation energy", "method": {"name": "r²SCAN+rVV10", "program": "dft"}, "notes": ["A learned potential took the relaxation's first steps, and DFT finished it. No distortion of lower symmetry was looked for, except any that an order of spins or orbitals brings, so the crystal may be unstable against one.", "The values with spin–orbit coupling rest on a further run, with no atom moved. All the others leave it out. In our tests on four compounds of Pb, formation energies lay 0.12 eV per atom below measured enthalpies on average without the coupling, and 0.03 below with it.", "The hull is built from a list of measured and predicted phases of these elements, in the same method. Most of those were relaxed by a learned potential and then loosely by DFT, which in a few left the potential's cell as it was.", "In our tests the cohesive energies of 22 transition metals missed by 0.4 eV per atom on average, and a compound carries its elements' errors in proportion.", "Without spin–orbit coupling, which lowers free atoms of Tl, Pb, Bi and Po, the cohesive energy is too high.", "The states at the Fermi level are averaged over about 0.1 eV.", "The formation energy is relative to fcc Rh and rhombohedral Bi."], "structure": {"origin_choice": 2, "cell": {"a": 6.63, "c": 6.127}, "sites": [["Rh", "2a", 0.25, 0.25, 0], ["Bi", "8m", 0.0734, 0.9266, 0.2484]], "relaxed_in": "r²SCAN+rVV10", "before_relaxation": {"source": "a calculated one from the Alexandria database", "space_group": "P4/nbm", "origin_choice": 2, "cell": {"a": 6.736, "c": 6.129}, "sites": [["Rh", "2a", 0.25, 0.25, 0], ["Bi", "8m", 0.0747, 0.9253, 0.2487]]}}, "values": {"formation_energy_eV_per_atom": -0.083, "energy_above_hull_meV_per_atom": 57, "cohesive_energy_eV_per_atom": 3.28, "band_gap_eV": 0.0, "states_at_fermi_level_per_eV_per_atom": 0.55, "unenhanced_sommerfeld_coefficient_mJ_per_K2_per_mol_of_atoms": 1.3, "density_g_per_cm3": 11.58, "volume_Å3_per_atom": 26.94, "magnetic_order": "none", "formation_energy_with_spin_orbit_eV_per_atom": -0.04, "band_gap_with_spin_orbit_eV": 0.0, "states_at_fermi_level_with_spin_orbit_per_eV_per_atom": 0.41, "dimensions_of_bonding": 3, "is_polar": false, "nearest_neighbours_Å": {"Rh–Bi": 2.88}, "neighbours": {"Rh": "8 Bi at 2.88 Å", "Bi": "2 Rh at 2.88 Å (109° apart) and 7 Bi at 3.31 to 3.46 Å"}, "lowest_mixture_of_other_formulas": [{"formula": "RhBi2", "space_group": "P2_1/c", "share_of_atoms": 0.6, "formation_energy_eV_per_atom": -0.232, "structure_is_from": "the Materials Project"}, {"formula": "Bi", "share_of_atoms": 0.4}], "energy_above_that_mixture_meV_per_atom": 57}, "measured": ["Measured on Bi4Rh (hexagonal): band gap 0 eV (a metal, no gap).", "Measured on RhBi4 (phase not stated): density 11.02 g/cm³ (powder, 293 K, annealed at 250 C, immersion in CCl4).", "Measured on RhBi4 (α, Ia-3d): density 11 g/cm³ (X-ray).", "Measured on RhBi4 (α, Ia-3d): density 11.24 g/cm³ (pycnometric)."], "notes_on_the_results": {"notes": ["Another structure of this formula, one from the Materials Project in space group Ia-3d, lies 52 meV per atom below the crystal. That structure has a formation energy of −0.135 eV per atom and 28.1 Å³ per atom, and is listed with 60 atoms in its primitive cell. On its own mesh of k-points, that structure's gap is zero in r²SCAN+rVV10. The Materials Project or the COD lists a sample in that space group.", "No lower state came from starting with parallel or opposed spins."], "on_the_method": {"known_error": "On compounds with a large volume per atom in our tests, it missed measured formation enthalpies by 0.06 eV per atom and volumes by 1.7% on average. Its competing phases and elements may have used any of our builds. Put on one zero, their energies agreed within 0.13 meV per atom in nine of ten, but about one magnetic run in fifty ended in another state."}}, "run_times": {"relaxation_and_ground_state": ["The learned potential PET-MAD, first guess at the structure, which DFT may not use (10 atoms): 14 s on 4 vCPUs (AMD EPYC).", "r²SCAN+rVV10 single point, 6 runs (10 atoms): from 10 s (128 k-points, spin-polarised, light settings) to 32 s (320 k-points) on 4 vCPUs, summing to 1.7 min.", "r²SCAN+rVV10 single point, 4 runs (20 atoms, spin-polarised, light settings): from 7 s to 26 s (both of those: 64 k-points) on 16 vCPUs, summing to 58 s.", "r²SCAN+rVV10 relaxation, 2 runs (10 atoms): 9 s (128 k-points, 8 steps) and 14 s (320 k-points, 5 steps) on 16 vCPUs.", "r²SCAN+rVV10 single point with band energies (10 atoms, 180 k-points, bands at 90 k-points): 7 s on 16 vCPUs (AMD EPYC).", "r²SCAN+rVV10 single point with density of states (10 atoms, 5×5×5 k-mesh, 10×10×10 k-mesh for the density of states): 9 s on 16 vCPUs (AMD EPYC).", "r²SCAN+rVV10+SOC single point with density of states (10 atoms, 5×5×5 k-mesh, 10×10×10 k-mesh for the density of states): 23 s on 16 vCPUs (AMD EPYC).", "Together these used 40 vCPU-minutes."]}}